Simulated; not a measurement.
{"formula": "Ag3PtF7", "space_group": "Cm", "property": "lattice thermal conductivity", "of": {"temperature_K": 600}, "method": {"name": "the phonons' Boltzmann equation with three-phonon, four-phonon and isotope scattering, and wave-like tunnelling between branches, on forces from r²SCAN", "program": "The DFT code, phono3py 4.13 and FourPhonon 1.3, with our own scripts for the force constants", "known_error": "In our tests near 300 K, some in PBEsol, crystals that were too anharmonic for this method or had imaginary modes came out at 0.3 to 4 times the measured value."}, "notes": ["The crystal is taken as perfectly ordered, and any mixing of its elements on one kind of site, as in a solid solution, would usually lower the conductivity, and greatly if their masses differ widely.", "An element's sites are numbered in the order in which the structure lists them.", "Wavevectors q are in the reciprocal axes of the conventional cell.", "The values leave out spin–orbit coupling.", "The remaining notes are on the crystal's structure and ground state.", "r²SCAN puts Cu's and Ag's filled d levels too high, so such a compound's gap is typically 1 to 2 eV too narrow, and can close."], "caution": "Some of these results are doubtful; see the notes after them.", "values": {"conductivity_W_per_m_K": null}, "structure": {"cell": {"a": 8.013, "b": 7.73, "c": 5.826, "beta": 118.15}, "sites": [["Ag", "2a", 0, 0, 0], ["Ag", "4b", 0.0078, 0.2309, 0.4014], ["Pt", "2a", 0.5022, 0, 0.9139], ["F", "2a", -0.0004, 0, 0.6179], ["F", "2a", 0.3703, 0, 0.1242], ["F", "2a", 0.6438, 0, 0.7187], ["F", "4b", 0.1605, 0.3144, 0.1427], ["F", "4b", 0.347, 0.1829, 0.6854]], "relaxed_in": "r²SCAN", "starting_structure": "a calculated one from the Alexandria database"}, "ground_state": {"method": "r²SCAN", "program": "dft", "energy_above_hull_meV_per_atom": 22, "magnetic_order": "none"}, "notes_on_the_results": {"notes": ["The conductivity isn't settled, since at 600 K the calculated widths of its phonons are on average 57.8% of their frequencies, counting none as over 100%, and we trust this perturbation theory only up to 8%. Without four-phonon scattering, whose calculated rates are unsure once they are so high, the mean width would be 24.1%. The fitted force constants give no imaginary phonon.", "The solution itself came to 0.60 W/(m K), as a mean over directions. That and the figures below may be far off, and count as no values. In our tests, crystals that were too anharmonic mostly came out at 0.4 to 0.9 times their measured conductivities, but CuI at 4 times. The force constants were fitted to the forces in 142 randomly displaced supercells, with Born charges found by perturbation theory with r²SCAN.", "By direction, the solution came to 0.51 W/(m K) along a, 0.65 along b and 0.63 along c.", "The heat capacity is 2.76 MJ/(m³ K). In displacements as large as classical thermal motion's, the cubic forces are 29% of the harmonic ones. The strongest bonds set that figure, which says little of a loosely held atom. Over all the modes, most of which carry little heat, the phonons' widths are on average 57.8% of their frequencies, and would be 24.1% without four-phonon scattering. Four-phonon collisions make 57% of the scattering of those that carry the heat.", "Half of the heat is carried by phonons below 30 cm⁻¹, and nine tenths below 216, in a spectrum that reaches 586 and whose widest gap runs from 370 to 522. Half is carried by free paths of over 0.26 nm, in modes that hold 1.3% of the heat capacity. Half is carried by phonons that are faster than 1.2 km/s, and half by those that live longer than 0.18 ps. These medians follow whichever modes still carry the heat, so more scattering can raise them.", "By frequency, in steps of 50 cm⁻¹ from zero, the shares of the heat are 63, 21, 4, 1, 5 and 4%, with 3% above 300. By branch, counted from the lowest at each wavevector, the first 6 carry 13, 34, 12, 4, 2 and 3%, and the other 27 together 32%.", "These are the 8 modes with the largest shares of the heat on this mesh of 882 wavevectors, each with its number of equivalent wavevectors, its frequency, speed and lifetime, and their joint share: branch 2 at q = (1/7, 0, −1/9), ×2, 11 cm⁻¹, 2.2 km/s, 2.8 ps, 3.7%; branch 2 at q = (0, 1/7, 1/9), ×4, 14 cm⁻¹, 2.0 km/s, 1.9 ps, 3.4%; branch 2 at q = (1/7, 0, 0), ×2, 8 cm⁻¹, 1.2 km/s, 7.4 ps, 3.0%; branch 2 at q = (1/7, 1/7, −1/9), ×4, 13 cm⁻¹, 1.6 km/s, 1.9 ps, 2.5%; branch 2 at q = (0, 0, 1/9), ×2, 11 cm⁻¹, 1.8 km/s, 2.2 ps, 2.0%; branch 3 at q = (0, 0, 1/9), ×2, 22 cm⁻¹, 3.0 km/s, 0.76 ps, 2.0%; branch 2 at q = (1/7, 1/7, 0), ×4, 14 cm⁻¹, 1.6 km/s, 1.5 ps, 1.8%; branch 2 at q = (0, 1/7, 0), ×2, 11 cm⁻¹, 1.8 km/s, 2.2 ps, 1.8%. The modes nearest Γ also stand for the longer waves that the mesh misses, so their shares, and those of the lowest frequencies, depend on the mesh. The four-phonon rates are sampled at random, so the lifetime and share of a mode that is scattered mostly that way can be far off.", "It would be 16% higher without four-phonon scattering, the same with one isotope of each element, and the same by relaxation times, which treat every collision as resisting the flow. Tunnelling between modes gives 93% of it, or 0.56 W/(m K), which is left out of the shares of the heat above. In grains of 100 nm, whose walls scatter every phonon, it is 0.60 W/(m K), or 100% as much. That includes 0.56 W/(m K) of tunnelling, which was calculated again with the walls' scattering added to the modes' widths. Of the heat in those grains, tunnelling aside, half is carried below 31 cm⁻¹ and nine tenths below 217, and the lowest three branches carry 59%. With tunnelling, the conductivity within such a grain is 0.51 W/(m K) along a, 0.65 along b and 0.63 along c. Tunnelling isn't calculated again for the mean values without four-phonon scattering and with one isotope of each element, but is held at 0.56 W/(m K).", "By the fitted force constants, the lowest optical mode at Γ is 37 cm⁻¹, with 49% of its kinetic energy on Ag (36% on Ag1 and 13% on Ag2) and 47% on F (29% on F5 and 12% on F4); and the lowest mode of the waves that double the cell, at q = (0, 0, 1/2), is 15 cm⁻¹, with 59% of its kinetic energy on F (30% on F5 and 19% on F4) and 41% on Ag (27% on Ag1 and 13% on Ag2). Under 40 cm⁻¹ the fit can be off by tens of cm⁻¹, and can hide a weak instability. A mode can be low because its atoms are heavy, so these shares needn't show which atom is held most loosely.", "At 600 K its phonons are strongly damped. Heat then also shifts their frequencies, which is left out, and can change the value by a third or more.", "In its harmonic spectrum, by frozen waves, a mode at Γ or on the zone's boundary is too soft, beside the calculation's noise, to be sure of its frequency or that it's real.", "The remaining notes are on the crystal's structure and ground state.", "The crystal's relaxation moved far from the starting structure."]}, "run_times": {"this_property": ["Drawing of randomly displaced supercells: 2 s on 4 vCPUs (AMD EPYC).", "r²SCAN single point, 96 runs: from 10 s (55 atoms, 2×2×2 k-mesh) to 25 s (55 atoms, 24 k-points) on 16 vCPUs, summing to 21 min.", "r²SCAN single point, 50 runs: from 15 s (33 atoms, 9 k-points) to 31 s (33 atoms, 18 k-points) on 4 vCPUs (AMD EPYC), summing to 20 min.", "r²SCAN DFPT permittivity and Born charges with their ground state (11 atoms, 100 k-points, further k-points of its own for the field's response): 28 s on 16 vCPUs (AMD EPYC).", "phono3py and FourPhonon, phonon Boltzmann transport with three-phonon scattering and randomly sampled four-phonon processes, after a fit of force constants to given forces (11 atoms, 882 three-phonon q-points): 8.0 min on 16 vCPUs (AMD EPYC).", "Together these used 9.2 vCPU-hours."]}}